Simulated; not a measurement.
{"series": "Responses to fields and strains: Fluorite oxides with 2 La on cation sites, 1 anion vacancy and 1 uncompensated anion vacancy, in a cell of 32 formula units, stress-free", "what_changes": "the host", "about": "These values are gathered from the members' own records, and the series may have further members that aren't given here. A pair of members is compared in the methods that have both. The methods disagree on it if two put it in opposite orders, each by more than any stated margin, and it's otherwise too close to tell if one is within that margin. Signs are counted likewise. A percentage is null where the mean size is within the margin. Agreement between methods doesn't show that they're right.", "quantities": [{"quantity": "the polar phase's mean static permittivity"}, {"quantity": "the polar phase's e33, in C/m²"}, {"quantity": "the polar phase's d33 with its plane clamped, in pm/V"}, {"quantity": "the tetragonal phase's mean static permittivity", "methods_and_checks": ["DFT, for one domain at 0 K, from structures that the learned potential PET-MAD proposed. Each functional has its own relaxations. Against measurements, the static permittivity of stress-free cells in r²SCAN+rVV10 had errors of −31 to +145% (8 values) in HfO2 and its alloys and −11 to +27% (6 values) in ZrO2 and its alloys."], "members": [{"member": "Hf0.5Zr0.5O2", "note": "In every method the tetragonal cell has distorted with the cell's own period, and only 53 to 62% of the Hf and Zr that could have eight bonds keep them. That can halve its permittivity. In r²SCAN+rVV10 the tetragonal cell would deform if it were wholly free, so its permittivity is only that of a held cell. The other methods weren't tested for that. The tetragonal phase's ions don't respond linearly to fields of ±1 MV/cm in r²SCAN+rVV10, so its linear values may hold only for much smaller ones. The tetragonal phase's atoms moved further after its cell was relaxed, which leaves a stress of 0.4 GPa in PBEsol.", "PBEsol": 42.8, "LDA": 37.6, "HSE06": 43.9}, {"member": "HfO2", "note": "In every method the tetragonal cell has distorted with the cell's own period, and only 36 to 49% of the Hf and Zr that could have eight bonds keep them. That can halve its permittivity.", "r²SCAN+rVV10": 33.8, "r²SCAN": 32.6, "PBEsol": 35.0, "LDA": 30.9, "HSE06": 34.0}, {"member": "ZrO2", "note": "In HSE06 the tetragonal cell has distorted with the cell's own period, and only 71% of the Hf and Zr that could have eight bonds keep them. That can halve its permittivity. The other methods are in a less distorted form.", "r²SCAN+rVV10": 48.3, "r²SCAN": 50.9, "PBEsol": 52.8, "LDA": 41.6, "HSE06": 51.0}]}, {"quantity": "the monoclinic phase's mean static permittivity"}]}